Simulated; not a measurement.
{"formula": "C", "space_group": "Fd-3m", "property": "point defect", "of": {"defect": "Pt on C's site"}, "method": {"name": "HSE06 supercell at one k-point, with the atoms relaxed from where r²SCAN left them after a search in PBEsol, and corrected for its size, with r²SCAN's changes of energy in a larger supercell of 280 atoms", "program": "VASP 6.6.1, with our DFT code for the band gap and the permittivities, and pydefect 0.10.1 for the correction", "known_error": "Twelve levels of V to Ni in five semiconductors, none an oxide or halide, lay 0.2 eV too near the valence band on average and up to 0.75; those tests had no larger supercell, no relaxation in the hybrid and no 4d or 5d guest. This method failed a later check on impurities of many sorts, though it would have passed without the cases in Ge. It missed 11 of 52 measured levels, and we allowed at most a fifth. With each missed one put at a band edge, it was off by 17% of the gap on average, and a guess of mid-gap by 24%. That leaves out 54 more, which it hadn't settled or hadn't been run for. Of the 33 in hosts other than Ge it missed 2, and was off by 9%, against that guess's 24%."}, "notes": ["Each charge's spin was chosen at a k-point that splits degenerate levels, and in PBEsol unless another came close there, so a higher one may be the true one. Only the nearest neighbours are listed, so longer bonds may be left out.", "Spin–orbit coupling is left out, though it is strong in the 5d shell of Pt, so any level or spin that involves that shell is less sure.", "The remaining notes are on the crystal's structure and ground state.", "A real form can lie above another if it is made at high pressure or temperature. DFT can also misrank two forms, as r²SCAN puts rutile above anatase, and hcp Co above bcc.", "The gap in r²SCAN is typically 20 to 30% too narrow, by our tests."], "caution": "Some of these results are doubtful; see the notes after them.", "structure": {"origin_choice": 2, "cell": {"a": 3.56}, "sites": [["C", "8a", 0.125, 0.125, 0.125]], "relaxed_in": "r²SCAN", "starting_structure": "a measured one from the Crystallography Open Database"}, "values": {"host_band_gap_eV": 5.3, "stable_charges": [2, 1, 0, -1, -2], "transition_levels": [{"charges": "+2/+1", "above_valence_band_eV": 1.24, "below_conduction_band_eV": 4.07}, {"charges": "+1/0", "above_valence_band_eV": 2.47, "below_conduction_band_eV": 2.84}, {"charges": "0/-1", "above_valence_band_eV": 3.97, "below_conduction_band_eV": 1.33}, {"charges": "-1/-2", "above_valence_band_eV": 5.1, "below_conduction_band_eV": 0.2}], "capture_of_a_carrier": {"charge_before": 1, "captures": "electron", "zero_phonon_line_eV": 2.84, "relaxation_energy_eV": 0.3, "mean_phonon_energy_meV": 85, "huang_rhys_factor": null, "classical_barrier_to_nonradiative_capture_eV": 5.31, "emission_peak_if_radiative_eV": 2.54, "emission_width_at_300_K_eV": 0.39}}, "ground_state": {"method": "r²SCAN", "program": "our DFT code", "energy_above_hull_meV_per_atom": 113, "magnetic_order": "none"}, "notes_on_the_results": {"notes": ["Charges from +2 to −4 were calculated, in a supercell of 128 atoms whose images lie 10.1 Å apart. There, at one mean-value k-point, away from Γ, VASP relaxed 22 defect structures with PBEsol, and then, with r²SCAN, the best at each charge that the defect held. A relaxation stops, often at its first step in the second functional, once it is predicted to gain under 4 meV more in the first or 8 meV in the second, and that gain is counted. One that runs out of steps may have up to 50 meV left. The size correction (after Kumagai and Oba) uses a static permittivity of 5.8.", "VASP then relaxed the perfect cell and seven of the defect's structures in HSE06, on the same lattice. The perfect cell's atoms hardly moved. The valence-band top is the perfect cell's highest level, moved by r²SCAN's step from its k-point to the true top, and the gap of 5.3 eV is HSE06's by our DFT code.", "With r²SCAN, VASP also relaxed the states that are stable or nearly so in a larger supercell, of 280 atoms whose images lie 12.8 Å apart, and corrected them likewise. That changed their energies by −0.25 eV at +2, −0.13 eV at +1, −0.04 eV at 0, −0.30 eV at −1 and −0.51 eV at −2. HSE06 wasn't run in that cell, and its energies at those charges are given the same changes. A still larger cell might move a level by up to as much again, either way.", "As the Fermi level rises through the gap, the defect's charge goes from +2 to +1, then 0, then −1, then −2. (+2/+1) lies 1.24 eV above the valence-band top and 4.07 eV below the conduction-band bottom. (+1/0) lies 2.47 eV above the valence-band top and 2.84 eV below the conduction-band bottom. (0/−1) lies 3.97 eV above the valence-band top and 1.33 eV below the conduction-band bottom. (−1/−2) lies 5.10 eV above the valence-band top and 0.20 eV below the conduction-band bottom.", "Counting from the valence-band top, the study from r²SCAN's energies, in the same gap, has (+2/+1) at 1.39 eV; (+1/0) at 2.64 eV; (0/−1) at 4.02 eV; (−1/−2) at 5.09 eV.", "At a charge of 0, it has 4 C at 1.83 to 1.88 Å, where C had 4 C at 1.54 Å. At a charge of −1, with one unpaired electron and 42% of the atoms' spin on one Pt, it has 4 C at 1.84 to 1.89 Å, where C had 4 C at 1.54 Å. At a charge of +1, with one unpaired electron and 74% of the atoms' spin on one Pt and two C, it has 4 C at 1.85 Å, where C had 4 C at 1.54 Å. At a charge of −2, with two unpaired electrons and 44% of the atoms' spin on one Pt, it has 4 C at 1.87 to 1.90 Å, where C had 4 C at 1.54 Å. At a charge of +2, it has 4 C at 1.85 Å, where C had 4 C at 1.54 Å.", "The defect's own relaxation in HSE06 gained 0.01 eV at +2, 0.01 eV at +1, 0.02 eV at 0, 0.01 eV at −1, 0.01 eV at −2, 0.01 eV at −3 and 0.01 eV at −4.", "At a charge of +1 the defect can capture an electron from the conduction-band bottom, which frees 2.84 eV. The atoms then move, by 1.8 amu^½ Å in mass-weighted distance, and give 0.30 eV to phonons, so the emission peaks at 2.54 eV. By the forces that set off that motion, the phonons' mean energy is 85 meV, and so the Huang–Rhys factor is 3.6. That makes the band 0.38 eV wide at half its height in the cold, and 0.39 eV at 300 K. The two states' parabolas cross 5.3 eV up, which is the classical barrier to capture without light. Any error in HSE06's gap passes into these energies. Stiff modes rule the phonons' mean energy, and far softer ones the atoms' motion, so that Huang–Rhys factor can't be trusted. This isn't the light of a transition within Pt's own d or f shells, which wasn't calculated. In our one test, HSE06 put the emission of C in GaN 0.6 eV too low.", "Where Pt has a partly filled d or f shell, its levels are less sure, since its starting structures and spins come from semilocal functionals, and a hybrid too can misplace such a shell. That near the conduction-band bottom, and at so high a charge, (−1/−2) may not lie in the gap at all, given the error of the correction for the cell's size.", "HSE06 often makes so wide a gap too narrow, by a few tenths of an eV or, in the widest, by over 2 eV, so levels may lie further from one edge or both than is given, and one just inside the true gap may be missed.", "The functionals r²SCAN, HSE06 and DD-RSH-CAM agree that this defect can turn positive (a donor level) or negative (an acceptor level), and that it is stable at a charge of +2, +1, 0, −1 and −2. A level counts here however deep it is, and needn't dope the crystal. Of the levels that can be compared, (+2/+1) differs most: r²SCAN, HSE06 and DD-RSH-CAM put it 26%, 23% and 26% of the way up their gaps, and differ by 3% of the gap. These results aren't independent: each hybrid starts from r²SCAN's structures and spins and tries no other charge, and r²SCAN takes HSE06's band edges.", "Across a series of dopants on C's site in this crystal, r²SCAN, HSE06 and DD-RSH-CAM agree on the trend of the levels that all three give as values. Among 16 dopants, 226 pairs of those levels have the same charges and lie at least 5% of the gap apart in some functional, and all three put 226 of these pairs in the same order. That leaves out any level that one of them doesn't settle, on which they may agree less. On whether a dopant can turn positive, negative, both or neither anywhere in the gap, they agree for 14 of the 15 whose stable charges all three give.", "The remaining notes are on the crystal's structure and ground state.", "Another structure of this formula, a measured one (COD 1200018) in space group R-3m, whose strongest bonds, judged by their lengths, form layers, lies 113 meV per atom below the crystal."]}, "run_times": {"this_property": ["Our DFT code, r²SCAN single point (2 atoms, 9×9×9 k-mesh): 3 s on 4 vCPUs (AMD EPYC).", "Our DFT code, HSE06 single point with band energies (2 atoms, 432 k-points, bands at 2 k-points): 3 s on 16 vCPUs (Intel Xeon).", "Our DFT code, r²SCAN single point with band energies (2 atoms, 12×12×12 k-mesh, bands at 4 k-points): 2 s on 4 vCPUs (AMD EPYC).", "Our DFT code, r²SCAN DFPT Γ-point phonons, permittivity and Born charges with their ground state (2 atoms, 9×9×9 k-mesh, further k-points of its own for the field's response): 4 s on 4 vCPUs (AMD EPYC).", "pydefect, finite-size charge corrections, 36 runs: 2 to 3 s each on 4 vCPUs, summing to 81 s.", "Its runs, timed or not, include those on the perfect crystal, and the semilocal search for the defect's structures."]}}